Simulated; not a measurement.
{"formula": "ScTi2SnC", "space_group": "P4/mmm", "property": "Mössbauer parameters", "of": {"nucleus": "119Sn"}, "method": {"name": "r²SCAN", "program": "dft", "known_error": "In our tests its isomer shifts missed 27 measured ones by 0.12 mm/s on average, and its splittings were typically a quarter off, and too large for tin(II)."}, "notes": ["The parameters are for atoms at rest. Velocities are for the γ ray of 23.87 keV. The splitting has the sign of eQVzz, for the excited level's tabulated quadrupole moment Q of −132 mb (Stone, IAEA, INDC(NDS)-0833, 2021).", "The hyperfine field rests on the calculated magnetic order, leaves out its orbital and dipolar parts, and isn't given as a value. At Sb in Pd₂MnSb it was 15% too large (Phys. Rev. C 13, OSTI 7362589).", "The isomer shift is against CaSnO₃ or SnO₂, from the density at the nucleus by a straight line that is fitted to the measured shifts of 27 sites. How well it ranks similar crystals hasn't been tested.", "Spin–orbit coupling is left out, which can move the gradients at and beside Sn. In our tests it moved some heavy elements' by next to nothing, and Bi's in Bi₂Se₃ by over half.", "The gradients are those of the magnetic state, whose order, uneven filling of the orbitals or slight distortion can give a site a gradient or an asymmetry that the structure's symmetry forbids.", "A range runs over a site's atoms, which the magnetic state makes differ."], "caution": "The crystal's structure or ground state is in some doubt; see the notes after the results.", "structure": {"cell": {"a": 4.248, "c": 4.518}, "sites": [["Sc", "1a", 0, 0, 0], ["Ti", "2e", 0, 0.5, 0.5], ["Sn", "1c", 0.5, 0.5, 0], ["C", "1b", 0, 0, 0.5]], "relaxed_in": "r²SCAN", "starting_structure": "a calculated one from the Alexandria database"}, "values": {"sites": {"Sn": {"isomer_shift_mm_per_s": 1.59, "quadrupole_splitting_mm_per_s": -0.35, "Vzz_1e21_V_per_m2": 4.21, "asymmetry": {"from": 0.01, "to": 0.1}, "Vzz_axis": "along c", "contact_hyperfine_field_T": null}}}, "ground_state": {"method": "r²SCAN", "program": "dft", "energy_above_hull_meV_per_atom": 84, "magnetic_order": "ferrimagnetic"}, "notes_on_the_results": {"notes": ["At Sn the calculation gives a contact hyperfine field of −8.7 T, counted as positive along the crystal's net spin moment.", "By Löwdin's projections, Sn's valence shell holds 1.39 s and 3.37 p electrons, of which the p orbital along the axis of Vzz holds 1.12 electrons, and the two across it 1.13 each on average. These counts move charge from anions to cations, so they compare only between sites with like neighbours, and to about 0.03 electron. In our tests an imbalance of under 0.2 electron followed the gradient poorly. In a few test crystals an s electron was worth about +3.6 mm/s of shift, and a p electron −0.4.", "The remaining notes are on the crystal's structure and ground state.", "DFT often gives a metal weak moments that the real one lacks, so this one's may not be real.", "In its magnetic order, a distortion strains the crystal by up to 0.3%, which is averaged out in the structure that is given."]}, "run_times": {"this_property": ["r²SCAN single point with electric field gradients, 2 runs (20 atoms, spin-polarised): 86 s (256 k-points) and 2.8 min (576 k-points) on 16 vCPUs (AMD EPYC).", "r²SCAN single point (20 atoms, 256 k-points, spin-polarised): 2.0 min on 16 vCPUs (Intel Xeon).", "Together these used 99 vCPU-minutes."]}}